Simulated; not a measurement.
{"formula": "Ce3Si2S8Br", "space_group": "C2/c", "property": "band gap and magnetic moments under pressure", "method": {"name": "r²SCAN, from cells of slightly less and more volume with the shape and atoms relaxed, at 0 K", "program": "dft", "known_error": "In our tests of r²SCAN on nine mostly stiff crystals without moments, the gap's dE/d ln V was on average 1.0 eV from the measured one and its dE/dP 7 meV per GPa, though a soft crystal's error per GPa can be many times that, and those tests say nothing of a magnet's slopes."}, "notes": ["The remaining notes are on the crystal's structure and ground state.", "r²SCAN leaves the 4f electron of trivalent Ce at the Fermi level, which can make an insulator a metal. A partly filled 4f shell has several states in r²SCAN, and a calculation can end in one that is up to 0.1 eV per atom above the lowest.", "r²SCAN can choose the wrong magnetic order, or give one to a crystal that really has none."], "caution": "Some of these results are doubtful; see the notes after them.", "structure": {"cell": {"a": 15.817, "b": 7.783, "c": 11.015, "beta": 97.07}, "sites": [["Ce", "4e", 0, 0.1093, 0.25], ["Ce", "8f", 0.1953, 0.3778, 0.6845], ["Si", "8f", 0.1603, 0.0334, 0.0307], ["S", "8f", 0.067, 0.1549, 0.5506], ["S", "8f", 0.1457, 0.2473, 0.1434], ["S", "8f", 0.1489, 0.0924, 0.8421], ["S", "8f", 0.2167, 0.4288, 0.4151], ["Br", "4e", 0, 0.5055, 0.25]], "relaxed_in": "r²SCAN", "starting_structure": "a measured one from the Crystallography Open Database"}, "values": {"gap_slope_with_pressure_meV_per_GPa": null, "gap_slope_with_log_volume_eV": null, "least_direct_gap_slope_with_log_volume_eV": null, "log_moment_slope_with_log_volume": null, "hydrostatic_bulk_modulus_GPa": null}, "ground_state": {"method": "r²SCAN", "program": "dft", "energy_above_hull_meV_per_atom": 0, "band_gap_eV": 0.96, "magnetic_order": "ferrimagnetic", "kind_of_order_is_decided_in_this_method": false}, "notes_on_the_results": {"notes": ["Under pressure the cell's shape doesn't follow smoothly, so the numbers that follow may be far off, and don't count as results. With 2% less and more volume (steps of 0.02 in ln V), and the shape and atoms relaxed, in the same magnetic order, the pressure changes by +0.99 and −0.88 GPa, which is a bulk modulus of 46.8 GPa. Each 1% of volume changes a by 0.35%, b by 0.28% and c by 0.31%, and the angles too. The r²SCAN gap changes by −12 meV when squeezed and by +26 meV when stretched. Those make no single slope. The squeezed side alone gives a dE/d ln V of 0.61 eV and the stretched side 1.28, and neither counts as a result. The least direct gap changes by −9 meV when squeezed and by +25 meV when stretched. Those make no single slope. The squeezed side alone gives a dE/d ln V of 0.45 eV and the stretched side 1.27, and neither counts as a result. The integral of the spin density's size, which is 0.23 μB per atom, changes by +0.08% when squeezed and by +0.22% when stretched, but some spins turn over, so no slope is given.", "Its elastic constants didn't settle whether the structure is mechanically stable, and these results are for it with its symmetry kept.", "The remaining notes are on the crystal's structure and ground state.", "The magnetic order is undecided, since the lowest states are too close to rank with confidence.", "Beside the open 4f shell of trivalent Ce, the gap in r²SCAN usually opens at the 4f levels, and one of this size was typically a third of HSE06's in our tests."]}, "run_times": {"this_property": ["r²SCAN relaxation in a fixed cell, with its SCF unconverged, 9 runs (28 atoms, 64 k-points, spin-polarised): 7.2 to 10 min each on 16 vCPUs (AMD EPYC), summing to 78 min.", "r²SCAN relaxation in a fixed cell, 9 runs (28 atoms, 64 k-points, spin-polarised): from 23 min (6 steps) to 38 min (7 steps) on 32 vCPUs (AMD EPYC), summing to 4.6 h.", "r²SCAN single point with band energies, 3 runs (28 atoms, 64 k-points, spin-polarised): from 11 min (bands at 32 k-points) to 15 min (bands at 33 k-points) on 16 vCPUs (AMD EPYC), summing to 40 min.", "r²SCAN single point with band energies, with its SCF unconverged (28 atoms, 64 k-points, bands at 32 k-points, spin-polarised): 8.2 min on 16 vCPUs (AMD EPYC).", "Together these used 180 vCPU-hours."]}}